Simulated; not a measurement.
{"step": "HCOOH* → HCO* + OH*", "covered_by": "PF3*, 4 in the cell, or 3.6 a nm²", "face": "Mo(110)", "about": "Part of a network of reactions for the thermal atomic layer deposition of Mo on itself. The slab was cut from the crystal at rev-vdW-DF2's lattice (a = 3.149 Å), and is 6.7 Å thick, with its lowest 50% of atoms held. In rev-vdW-DF2's tests of this slab with Cl, CO and an adatom, a finer k-mesh than the energies' moved an energy of adsorption by up to 0.03 eV (1.5%), a wider cell (where the site was the same) by 0.02 eV (0.8%), and more held layers by 0.02 eV (0.9%), where the percentages are of those energies' mean size. ", "method": "Plane-wave PAW DFT in our DFT code. rev-vdW-DF2 made the structures and vibrations, from starts that learned potentials proposed, and r²SCAN+rVV10, optB88-vdW and RPBE are single points on those structures. optB88-vdW is close kin to rev-vdW-DF2, so their agreement shows little. RPBE has no dispersion, so it binds large fragments too weakly, to the slab and to each other. A star marks what is adsorbed. Energies are electronic, with no zero-point energy unless they say so. PET-MAD ran with D3 dispersion. The slab is Mo64, with its lowest 32 atoms held, in a cell of 1.12 nm² by 22.5 Å, with a dipole correction. Its k-mesh is 2×2 shifted for structures and 3×3 for energies, which are extrapolated from a Gaussian smearing of 0.2 eV. Each energy had a search for lower electronic states. rev-vdW-DF2's also tested for a magnet, and the other methods have spin only where it found one. In a bond or a structure the slab's atoms are marked (s) and the layer's (l), and z is from the slab's highest atom under the layer alone. Atoms count as bonded within 1.22 times the sum of their covalent radii plus 0.1 Å, and hollows of different stacking aren't told apart. Wavenumbers are with the slab held still, so by the reduced mass the stretch of a bond to one of its atoms is too low, by up to about half where that atom is much the lighter. The layer is held still too, so the stretch of a heavy atom's bond to one of its light atoms can be several times too low. The layer's copies are spectators, and whatever the equation names is added to them. Every structure has that same count, which stay whole on the slab but are arranged anew, and its energy is taken against the layer alone, as its own search arranged it, which needn't be the lowest way. What is added can squeeze the spectators into the rest of a small cell, which can cost more than on a wide face at this coverage. Only a metal atom that is added, bare or in a complex, may bond to spectators, and not if one of its ligands is their like. Any other bond to one counts as another species, and so as another step. Whether such a layer would form, or last at a process's temperature, isn't tested here. Each reactant and product is at its lowest found, in a cell of its own with the whole layer.", "the_layer_alone_in_rev-vdW-DF2": {"copies_by_their_bonds": {"P to 2 Mo": 4}}, "search": "The learned potential PET-MAD began 18 scans and 40 guesses with the bonds half made, tried tops in 64 further arrangements of the spectators, and refined the lowest. DFT tried 3 of its lowest paths, and a lower one may exist. Moves between sites, of the spectators too, are taken to be faster than the step.", "known_errors": ["Against 15 barriers of small molecules on Ru, Rh, Ir and NiAl, derived from measurements (three are those of functionals that match molecular beams, one of them RPBE), the mean absolute error was 0.41 eV (46% of the mean size) in rev-vdW-DF2, 0.50 (55%) in r²SCAN+rVV10, 0.35 (39%) in optB88-vdW and 0.16 (18%) in RPBE. On average rev-vdW-DF2 put the 7 from the gas 0.56 eV (77%) too low, the 5 splittings on the surface 0.29 eV (31%) too low and the 3 recombinations 0.28 eV (22%) too high. In rev-vdW-DF2, 29 differences between them of over 0.2 eV (0.87 on average) were 58% off, and 86% had the right sign. So rev-vdW-DF2 missed our pass mark (0.2 eV and 25%, with differences under 50% off and 85% right in sign). RPBE met it. Trends between faces are barely tested. No measured case had a halogen, a precursor or a large ligand, or was on Mo or a silicide.", "That check is of clean faces. Among spectators only two values were checked, water's binding among O on Ru and CO's barrier to burning among O on Rh (with 0.44 of a layer, against the measured 0.5), and the mean absolute error was 0.18 eV (20% of the mean size) in rev-vdW-DF2, 0.33 (37%) in r²SCAN+rVV10, 0.18 (21%) in optB88-vdW and 0.27 (30%) in RPBE. These are too few for a pass.", "A lower arrangement may exist. A fragment that is no step's reactant has seldom had such a start.", "Of 161 random states and tops on covered faces, a search twice as long from another seed found one lower by over 0.1 eV for 29 (18%), by 1.12 eV at most, and only a higher one for 25. It found one for 1 of the 2 that had none.", "In 14 random cases with no spin in the narrower cells, VASP's r²SCAN+rVV10 gave the saddles' heights over their two ends within 0.008 eV of this program's on average (1.0% of their mean size), and 0.04 eV at worst."], "outcome": "The top is a saddle that was converged on DFT's forces, with a negative curvature along its mode. DFT relaxations from its two sides gave the structures before and after it. Those could stop at 0.05 eV/Å, so either may be a shelf and no true minimum.", "top_above_the_reactants_eV": {"covered": {"rev-vdW-DF2": 0.28, "r²SCAN+rVV10": 0.35, "optB88-vdW": 0.25, "RPBE": 0.19, "range": "0.16 eV, 60% of their mean size (0.10 eV without RPBE)"}, "clean": {"rev-vdW-DF2": 0.25, "r²SCAN+rVV10": 0.28, "optB88-vdW": 0.22, "RPBE": 0.21}}, "top_above_the_free_molecule_eV": {"covered": {"rev-vdW-DF2": -1.56, "r²SCAN+rVV10": -1.74, "optB88-vdW": -1.64, "RPBE": -0.48, "range": "1.26 eV, 93% of their mean size (0.18 eV without RPBE)", "signs": "agree"}, "clean": {"rev-vdW-DF2": -1.44, "r²SCAN+rVV10": -1.65, "optB88-vdW": -1.5, "RPBE": -0.46}}, "top_above_the_products_eV": {"covered": {"rev-vdW-DF2": 1.81, "r²SCAN+rVV10": 1.89, "optB88-vdW": 1.79, "RPBE": 1.89, "range": "0.10 eV, 5% of their mean size (0.10 eV without RPBE)"}, "clean": {"rev-vdW-DF2": 1.75, "r²SCAN+rVV10": 1.91, "optB88-vdW": 1.72, "RPBE": 1.6}}, "reaction_energy_eV": {"covered": {"rev-vdW-DF2": -1.53, "r²SCAN+rVV10": -1.55, "optB88-vdW": -1.54, "RPBE": -1.7, "range": "0.17 eV, 11% of their mean size (0.02 eV without RPBE)", "signs": "agree"}, "clean": {"rev-vdW-DF2": -1.5, "r²SCAN+rVV10": -1.63, "optB88-vdW": -1.49, "RPBE": -1.39}}, "rise_of_the_top_from_the_clean_face_eV": {"rev-vdW-DF2": -0.12, "r²SCAN+rVV10": -0.09, "optB88-vdW": -0.14, "RPBE": -0.02, "range": "0.12 eV, of values near zero (0.05 eV without RPBE)", "signs": "too near zero to tell"}, "rates": {"about": "By transition-state theory, at kT/h over the highest in free energy of the top and the two sides, with no tunnelling, diffusion or count of equivalent paths. Where two fragments meet, a constant is per site, and is to be multiplied by both coverages. The adsorbate's atoms vibrate harmonically on a rigid slab, with imaginary modes and those under 50 cm⁻¹ raised to that, which understates the entropy of what is loosely bound. They leave out the layer's own vibrations and the entropy of its arrangements.", "°C": [200, 300, 400], "forward": {"rev-vdW-DF2_zero_point_change_to_the_top_eV": -0.08, "rev-vdW-DF2_prefactor_over_the_top_at_300_°C_per_s": "1.3e+13", "log10_rate_constant_per_s": {"rev-vdW-DF2": [10.9, 11.3, 11.7], "r²SCAN+rVV10": [10.2, 10.7, 11.2], "optB88-vdW": [11.2, 11.6, 11.9], "RPBE": [11.8, 12.1, 12.3], "range": [1.6, 1.4, 1.1], "range_without_RPBE": [1.0, 0.9, 0.7]}}, "backward": {"rev-vdW-DF2_zero_point_change_to_the_top_eV": 0.01, "rev-vdW-DF2_prefactor_over_the_top_at_300_°C_per_s": "8.8e+12", "log10_rate_constant_per_s": {"rev-vdW-DF2": [-6.5, -3.1, -0.7], "r²SCAN+rVV10": [-7.3, -3.8, -1.3], "optB88-vdW": [-6.2, -2.9, -0.5], "RPBE": [-7.3, -3.7, -1.2], "range": [1.1, 0.9, 0.8], "range_without_RPBE": [1.1, 0.9, 0.8]}}, "from_the_gas": {"about": "Of an ideal gas that is trapped at every collision, and then either leaves or takes this step, on 15 sites a nm². It assumes a free way to where the path begins, which may be a ready hole in the layer, so the real chance may be orders of magnitude lower.", "collisions_per_site_and_s_at_10_Pa": [12000.0, 11000.0, 10000.0], "log10_chance_per_collision_if_the_way_in_is_free": {"rev-vdW-DF2": [0.0, 0.0, 0.0], "r²SCAN+rVV10": [0.0, 0.0, 0.0], "optB88-vdW": [0.0, 0.0, 0.0], "RPBE": [-0.1, -0.6, -1.0], "range": [0.1, 0.6, 1.0], "range_without_RPBE": [0.0, 0.0, 0.0]}}}, "in_rev-vdW-DF2": {"apart": {"HCOOH*": "O to 3 Mo; C to 1 Mo; O to 1 Mo", "HCO*": "C to 3 Mo; O to 2 Mo", "OH*": "O to 3 Mo"}, "along_the_path": {"before": {"eV_against_the_top_on_the_structures_mesh": -0.28, "parting_C2–O4_Å": 1.46, "bonded": "O to 2 Mo; C to 1 Mo; O to 1 Mo"}, "top": {"eV_against_the_top_on_the_structures_mesh": 0.0, "parting_C2–O4_Å": 1.78, "bonded": "O to 2 Mo (×2); C to 2 Mo"}, "after": {"eV_against_the_top_on_the_structures_mesh": -1.24, "parting_C2–O4_Å": 3.2, "bonded": "O to 2 Mo; C to 2 Mo; O to 3 Mo"}}, "at_the_top": {"bonds_to_the_slab_Å": {"O1–Mo(s)": [2.11, 2.26], "C2–Mo(s)": [2.2, 2.67], "O4–Mo(s)": [2.14, 2.35]}, "own_bonds_Å": {"O1–C2": 1.36, "C2–H3": 1.1, "C2–O4": 1.78, "O4–H5": 0.98}, "bader_charge_e": -1.06, "bader_charges_e": {"O1": -1.1, "C2": 0.44, "H3": 0.09, "O4": -1.07, "H5": 0.59}, "work_function_eV": {"the_layer_alone": 5.43, "with_it": 5.31}, "wavenumbers_cm-1": "359i 171 183 205 361 395 450 485 517 824 1021 1049 1189 2938 3518", "to_the_nearest_spectators_Å": ["H5–F(l) 2.34", "H3–F(l) 2.57", "O1–F(l) 3.22"], "structure_Å": "O1 0.00 0.00 1.71; C2 -0.17 1.34 1.82; H3 0.00 1.72 2.84; O4 -1.95 1.38 1.78; H5 -2.46 1.12 2.58; Mo(s) 1.25 -0.20 0.02; Mo(s) -1.52 -0.12 0.03; Mo(s) 0.28 2.43 -0.03; Mo(s) -2.54 2.45 0.02; F(l) -3.21 -1.05 3.05; F(l) 2.40 2.46 3.40; F(l) 2.73 -0.83 3.20"}}, "doubts": ["The barrier to getting through the layer from the gas has no estimate here, and may be what limits this step."], "run_times": ["a search for a fragment's layers with the learned potential PET-MAD (100 atoms): 1,724 s on 16 vCPUs (AMD EPYC).", "anneals by molecular dynamics, and relaxations with a learned potential, and not DFT (80 atoms): 136 s on one shared H100.", "relaxations with a learned potential, and not DFT (80 atoms): 2 s on one shared H100.", "rev-vdW-DF2 relaxation of a slab in our DFT code, 4 runs (80 atoms): 126 to 213 s each on 16 vCPUs (AMD EPYC).", "rev-vdW-DF2 single point on a slab in our DFT code, with a search for lower electronic states, 3 runs (80 to 85 atoms): 33 to 265 s each on 16 vCPUs (AMD EPYC).", "a search for a fragment's poses with the learned potential PET-MAD (69 atoms): 295 s on 16 vCPUs (AMD EPYC).", "a search for a step's saddles with the learned potential PET-MAD, 2 runs (69 to 85 atoms): 391 to 902 s each on 16 vCPUs (AMD EPYC).", "a search for a fragment's poses among spectators with the learned potential PET-MAD (85 atoms): 396 s on 16 vCPUs (AMD EPYC).", "rev-vdW-DF2 search for a saddle and its ends in our DFT code, with the learned potential PET-MAD choosing the steps (85 atoms): 816 s on 16 vCPUs (AMD EPYC).", "r²SCAN+rVV10 single point on a slab in our DFT code, with a search for lower electronic states, 2 runs (80 to 85 atoms): 118 to 122 s each on 16 vCPUs (AMD EPYC).", "optB88-vdW single point on a slab in our DFT code, with a search for lower electronic states, 2 runs (80 to 85 atoms): 39 to 118 s each on 16 vCPUs (AMD EPYC, Intel Xeon).", "RPBE single point on a slab in our DFT code, with a search for lower electronic states, 2 runs (80 to 85 atoms): 34 to 126 s each on 16 vCPUs (AMD EPYC, Intel Xeon).", "rev-vdW-DF2 force constants of an adsorbate by finite differences in our DFT code (85 atoms): 2,025 s on 16 vCPUs (Intel Xeon)."]}